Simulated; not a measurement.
{"formula": "RbLuO2", "space_group": "R-3m", "property": "point defect", "of": {"defect": "Ba on Rb's site"}, "method": {"name": "HSE06 supercell at one k-point, with the atoms held where r²SCAN left them after a search in PBEsol, and corrected for its size", "program": "VASP 6.6.1, with our DFT code for the band gap and the permittivities, and pydefect 0.10.1 for the correction"}, "notes": ["Charges from +1 to −3 were calculated, in a supercell of 48 atoms whose images lie 9.6 Å apart. There, at one mean-value k-point, away from Γ, VASP relaxed 18 defect structures with PBEsol, and then, with r²SCAN, the best at each charge that the defect held. A relaxation stops, often at its first step in the second functional, once it is predicted to gain under 4 meV more in the first or 8 meV in the second, and that gain is counted. One that runs out of steps may have up to 50 meV left. The size correction (after Kumagai and Oba) uses a static permittivity of 9.8 to 16.7 by axis.", "Only the nearest neighbours are listed, so longer bonds may be left out.", "The remaining notes are on the crystal's structure and ground state.", "The gap in r²SCAN is typically 20 to 30% too narrow, by our tests."], "caution": "Some of these results are doubtful; see the notes after them.", "structure": {"cell": {"a": 3.4, "c": 19.464}, "sites": [["Rb", "3a", 0, 0, 0], ["Lu", "3b", 0, 0, 0.5], ["O", "6c", 0, 0, 0.2246]], "relaxed_in": "r²SCAN", "starting_structure": "a measured one from the Crystallography Open Database"}, "values": {"host_band_gap_eV": 5.02, "stable_charges": [1, 0], "further_charges_may_be_stable": true, "transition_levels": [{"charges": "+1/0", "above_valence_band_eV": null, "below_conduction_band_eV": null}]}, "ground_state": {"method": "r²SCAN", "program": "our DFT code", "energy_above_hull_meV_per_atom": 0, "magnetic_order": "none"}, "notes_on_the_results": {"notes": ["VASP then ran HSE06 on three of the defect's structures and on the perfect cell, with the atoms held. Those are the states that were stable in r²SCAN or might become so, and the hybrid hasn't tested any other charge. The valence-band top is the perfect cell's highest level, moved by r²SCAN's step from its k-point to the true top, and the gap of 5.0 eV is HSE06's by our DFT code.", "As the Fermi level rises through the gap, the defect's charge goes from +1 to 0. (+1/0) isn't settled: at a charge of 0, the study in r²SCAN, with self-interaction taken out, traps its electron, and the hybrid binds it less than that study does, and by under 0.6 eV if at all, on a structure from that study. It isn't known whether the defect can turn negative.", "Counting from the valence-band top, the study from r²SCAN's energies, in the same gap, has (+1/0) at 4.20 eV. That study's energy at a charge of 0 isn't plain r²SCAN's, whose self-interaction tends to spread a carrier. The trapped electron's energy is taken from its orbital, as calculated in the same structure without that carrier. Not all of that study's levels are settled.", "At a charge of +1, it has 6 O at 2.77 Å and 6 Rb at 3.46 to 3.49 Å, where Rb had 6 O at 2.89 Å and 6 Rb at 3.40 Å.", "With self-interaction taken out, the study in r²SCAN traps an electron 0.82 eV from the conduction-band bottom, at a charge of 0. Methods can differ by half an eV or more on such a carrier, even on one structure.", "At a charge of −1 the extra electrons spread widely from each of the search's usual starting structures that settled in PBEsol, whose conduction band lies too low. So four distorted starting structures were relaxed again at a k-point where that band lies 0.33 eV higher. The lowest structure that kept those electrons localised gave no such state back at the usual k-point, with its atoms held. A DX centre isn't ruled out.", "These further numbers aren't settled. A state at a charge of 0 isn't counted, since a carrier is bound less than in r²SCAN with its self-interaction taken out. If it is counted, then by HSE06's own states, at +1 and 0, (+1/0) lies 0.50 eV below the conduction-band bottom.", "No starting structure put a second electron into the first one's distortion, so a state with two may lie lower than any here, which would deepen its level or add one.", "HSE06 often makes so wide a gap too narrow, by a few tenths of an eV or, in the widest, by over 2 eV, so levels may lie further from one edge or both than is given, and one just inside the true gap may be missed.", "Another form of this crystal is 2 meV per atom lower, so this one may be unstable to a distortion that this supercell can't hold."], "on_the_method": {"known_error": "Twenty donors' levels were 0.13 eV from measured ones on average, but the eight deeper than 0.1 eV were 0.3 off and the worst 1.2."}}, "run_times": {"this_property": ["Our DFT code, r²SCAN single point (4 atoms, 196 k-points): 6 s on 4 vCPUs (Intel Xeon).", "Our DFT code, HSE06 single point with band energies (4 atoms, 100 k-points, bands at 1 k-point): 11 s on 16 vCPUs (Intel Xeon).", "Our DFT code, r²SCAN single point with band energies (4 atoms, 432 k-points, bands at 4 k-points): 5 s on 4 vCPUs (Intel Xeon).", "Our DFT code, r²SCAN DFPT Γ-point phonons, permittivity and Born charges with their ground state (4 atoms, 196 k-points, further k-points of its own for the field's response): 21 s on 4 vCPUs (AMD EPYC).", "pydefect, finite-size charge corrections, 28 runs: 2 to 3 s each on 4 vCPUs, summing to 60 s.", "Its runs, timed or not, include those on the perfect crystal, and the semilocal search for the defect's structures."]}}